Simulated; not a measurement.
{"material": "β-Al₀.₇₅Ga₁.₂₅O₃/β-Al₀.₅In₀.₂₅Ga₁.₂₅O₃ on β-Ga₂O₃(001)", "family": "junctions of β-Ga₂O₃'s alloys", "design": {"substrate": "beta-Ga2O3", "face": "001", "first": "beta-Al0.75Ga1.25O3", "second": "beta-Al0.5In0.25Ga1.25O3"}, "junction": "β-Al₀.₇₅Ga₁.₂₅O₃/β-Al₀.₅In₀.₂₅Ga₁.₂₅O₃ on β-Ga₂O₃(001)", "structure": "β-gallia", "substrate": "β-Ga₂O₃", "face": "(001)", "method": {"program": "dft", "version": "0.2.0 for most permittivities and relaxations of superlattices", "settings": "PAW at 520 eV. Each layer is relaxed in r²SCAN as a strained bulk crystal. Its band edges are those of a dielectric-dependent hybrid, which is PBE0 with its share of exact exchange set once to the inverse of the layer's electronic permittivity in r²SCAN. r²SCAN adds the shifts from a finer k-mesh and from spin–orbit coupling. The potentials at the atoms of an r²SCAN superlattice line up the two layers, whose middles are held while the interfaces relax, and the barriers are the mean of its two interfaces'."}, "check_against_measurements": {"summary": "The barrier for electrons was compared with 10 measured junctions of β-(Al,Ga)₂O₃ on β-Ga₂O₃ (Bhuiyan et al., 2020, 2021 and 2023; Wakabayashi et al., 2018), each a valence offset from photoemission plus measured gaps, with up to 52% Al, which was rounded to eighths. Its mean error was 0.07 eV in a value and 0.12 eV in a change between two junctions, but nine of the ten come from one laboratory and are uncertain by 0.15 to 0.2 eV, and four are on (100), which isn't offered here since its calculated value depends by up to 0.2 eV on where the alloy's cell is cut. The barrier for holes, on which the type of alignment rests, failed its check, and the face's effect, alloys with In or more Al, other substrates and the gaps are unchecked.", "properties": {"barrier for electrons": {"bar": "met", "least_change_taken_as_resolved": "0.2 eV"}}, "failed": {"barrier for holes": "an error in a change of 0.133 eV, against a bar of 0.06 and 0.125 for predicting no change"}}, "warnings": "An alloy is one small ordered cell, the interfaces are undoped, and the atoms don't vibrate. Whether a layer could be grown, or would relax its strain, separate or take another structure, is untested.", "definitions": "The barrier for electrons is the second layer's conduction edge less the first's, and that for holes is the first's valence edge less the second's. Of the four methods, the last is the result, and the only one that the check against measurements speaks of. The substrate only sets the lattice in the plane. Strain is positive under tension, against a lattice that in an alloy is interpolated linearly between calculated ones.", "barriers_from_the_first_layer_into_the_second_eV": {"r²SCAN": {"electrons": -0.4, "holes": -0.015}, "HSE06": {"electrons": -0.409, "holes": -0.032}, "dielectric-dependent hybrid": {"electrons": -0.453, "holes": -0.103}, "that hybrid with spin–orbit coupling": {"electrons": -0.452, "holes": -0.103}}, "calculated_alignment": "straddling (type I)", "layers": [{"material": "β-Al₀.₇₅Ga₁.₂₅O₃", "is_an_ordered_model_of_an_alloy": true, "strains_along_the_cell_vectors_in_the_plane_percent": [1.39, 1.6], "principal_strains_in_the_plane_percent": [1.39, 1.6], "strain_along_the_growth_percent": -0.91, "mean_bonds_A": {"Al–O": 1.951, "Ga–O": 2.001, "Ga–O in tetrahedra": 1.852}, "electronic_permittivity_r2scan": 3.47, "share_of_exact_exchange": 0.288, "orbitals_of_the_edges_r2scan": {"valence": {"O 2p": 0.985, "Ga 3d": 0.01}, "conduction": {"O 2s": 0.305, "O 2p": 0.051, "Al 3s": 0.136, "Ga 4s": 0.499, "Ga 4p": 0.007}}, "gap_eV": {"r²SCAN": 3.466, "HSE06": 4.593, "dielectric-dependent hybrid": 5.713, "that hybrid with spin–orbit coupling": 5.714}, "structure_before_relaxing_A": {"symbols": ["O", "O", "O", "O", "O", "O", "O", "O", "O", "O", "O", "O", "Al", "Al", "Al", "Ga", "Ga", "Ga", "Ga", "Ga"], "cell": [[12.254, 0.0, 0.0], [0.0, 3.039, 0.0], [-1.366191, 0.0, 5.520521]], "positions": [[1.871629, 0.0, 0.607257], [7.998629, 1.5195, 0.607257], [5.726873, 0.0, 1.418774], [11.853873, 1.5195, 1.418774], [9.537033, 0.0, 2.412468], [3.410033, 1.5195, 2.412468], [1.350777, 0.0, 3.108053], [7.477777, 1.5195, 3.108053], [5.160936, 0.0, 4.101747], [-0.966064, 1.5195, 4.101747], [9.01618, 0.0, 4.913264], [2.88918, 1.5195, 4.913264], [7.658656, 0.0, 1.733444], [1.531656, 1.5195, 1.733444], [3.229153, 0.0, 3.787077], [9.356153, 1.5195, 3.787077], [10.871071, 0.0, 1.131707], [4.744071, 1.5195, 1.131707], [0.016738, 0.0, 4.388814], [6.143738, 1.5195, 4.388814]]}, "structure_after_relaxing_A": {"symbols": ["O", "O", "O", "O", "O", "O", "O", "O", "O", "O", "O", "O", "Al", "Al", "Al", "Ga", "Ga", "Ga", "Ga", "Ga"], "cell": [[12.254, 0.0, 0.0], [0.0, 3.039, 0.0], [-1.423292, 0.0, 5.519195]], "positions": [[1.825313, -0.0, 0.659228], [7.900598, 1.5195, 0.622212], [5.755457, 0.0, 1.426624], [11.926111, 1.5195, 1.457805], [9.458773, -0.0, 2.363012], [3.350921, 1.5195, 2.402538], [1.378149, 0.0, 3.118482], [7.427922, 1.5195, 3.07997], [5.038963, -0.0, 4.065921], [-1.004961, 1.5195, 4.092087], [8.993868, 0.0, 4.934544], [2.890735, 1.5195, 4.872104], [7.610368, -0.0, 1.720552], [1.530767, 1.5195, 1.757327], [3.196679, 0.0, 3.770167], [9.319588, 1.5195, 3.781582], [10.911313, 0.0, 1.178466], [4.745164, 1.5195, 1.137482], [-0.000288, 0.0, 4.392898], [6.051638, 1.5195, 4.358943]]}}, {"material": "β-Al₀.₅In₀.₂₅Ga₁.₂₅O₃", "is_an_ordered_model_of_an_alloy": true, "strains_along_the_cell_vectors_in_the_plane_percent": [-0.57, -0.49], "principal_strains_in_the_plane_percent": [-0.57, -0.49], "strain_along_the_growth_percent": 0.54, "mean_bonds_A": {"In–O": 2.132, "Al–O": 1.954, "Ga–O": 1.995, "Ga–O in tetrahedra": 1.845}, "electronic_permittivity_r2scan": 3.6, "share_of_exact_exchange": 0.278, "orbitals_of_the_edges_r2scan": {"valence": {"O 2p": 0.982, "Ga 3d": 0.009}, "conduction": {"O 2s": 0.294, "O 2p": 0.065, "In 5s": 0.137, "Al 3s": 0.076, "Ga 4s": 0.414, "Ga 4p": 0.009}}, "gap_eV": {"r²SCAN": 3.051, "HSE06": 4.152, "dielectric-dependent hybrid": 5.158, "that hybrid with spin–orbit coupling": 5.159}, "structure_before_relaxing_A": {"symbols": ["O", "O", "O", "O", "O", "O", "O", "O", "O", "O", "O", "O", "In", "Al", "Ga", "Al", "Ga", "Ga", "Ga", "Ga"], "cell": [[12.254, 0.0, 0.0], [0.0, 3.039, 0.0], [-1.350097, 0.0, 5.674144]], "positions": [[1.873399, 0.0, 0.624156], [8.000399, 1.5195, 0.624156], [5.731009, 0.0, 1.458255], [11.858009, 1.5195, 1.458255], [9.544065, 0.0, 2.479601], [3.417065, 1.5195, 2.479601], [1.359837, 0.0, 3.194543], [7.486837, 1.5195, 3.194543], [5.172894, 0.0, 4.215889], [-0.954106, 1.5195, 4.215889], [9.030503, 0.0, 5.049988], [2.903503, 1.5195, 5.049988], [7.663709, 0.0, 1.781681], [1.536709, 1.5195, 1.781681], [3.240193, 0.0, 3.892463], [9.367193, 1.5195, 3.892463], [10.87437, 0.0, 1.163199], [4.74737, 1.5195, 1.163199], [0.029533, 0.0, 4.510944], [6.156533, 1.5195, 4.510944]]}, "structure_after_relaxing_A": {"symbols": ["O", "O", "O", "O", "O", "O", "O", "O", "O", "O", "O", "O", "In", "Al", "Ga", "Al", "Ga", "Ga", "Ga", "Ga"], "cell": [[12.254, 0.0, 0.0], [0.0, 3.039, 0.0], [-1.357495, 0.0, 5.686723]], "positions": [[1.833737, -0.0, 0.675448], [8.086877, 1.5195, 0.486516], [5.567085, -0.0, 1.373187], [11.932303, 1.5195, 1.487294], [9.687094, 0.0, 2.614732], [3.297608, 1.5195, 2.429981], [1.309746, -0.0, 3.155807], [7.592457, 1.5195, 3.369727], [5.117476, -0.0, 4.146553], [-0.941034, 1.5195, 4.277917], [9.189158, 0.0, 5.091398], [2.829021, 1.5195, 4.983509], [7.647793, 0.0, 1.826284], [1.483876, 1.5195, 1.797271], [3.184284, -0.0, 3.826205], [9.480741, 1.5195, 3.991919], [10.934995, -0.0, 1.208879], [4.576566, 1.5195, 1.082319], [0.049668, -0.0, 4.56058], [6.105603, 1.5195, 4.481702]]}}], "superlattice": {"thicknesses_A": {"β-Al₀.₅In₀.₂₅Ga₁.₂₅O₃": 14.2, "β-Al₀.₇₅Ga₁.₂₅O₃": 13.8}, "atoms_held": [1, 4, 7, 10, 13, 16, 19, 21, 23, 25, 26, 28, 31, 34, 37, 39, 41, 44, 46, 48, 51, 53, 54, 56, 58, 60, 63, 66, 69, 72, 75, 78, 80, 82, 85, 88, 91, 93, 95, 98], "structure_before_relaxing_A": {"symbols": ["O", "O", "O", "O", "O", "O", "O", "O", "O", "O", "O", "O", "O", "O", "O", "O", "O", "O", "O", "O", "O", "O", "O", "O", "O", "O", "O", "O", "O", "O", "In", "In", "In", "Al", "Al", "Al", "Ga", "Ga", "Al", "Al", "Ga", "Ga", "Ga", "Ga", "Ga", "Ga", "Ga", "Ga", "Ga", "Ga", "O", "O", "O", "O", "O", "O", "O", "O", "O", "O", "O", "O", "O", "O", "O", "O", "O", "O", "O", "O", "O", "O", "O", "O", "O", "O", "O", "O", "O", "O", "Al", "Al", "Al", "Al", "Al", "Al", "Al", "Ga", "Ga", "Ga", "Ga", "Ga", "Ga", "Ga", "Ga", "Ga", "Ga", "Ga", "Ga", "Ga"], "cell": [[12.254, 0.0, 0.0], [0.0, 3.039, 0.0], [5.302032, 0.0, 28.014795]], "positions": [[1.833737, 0.0, 0.675448], [12.730242, 0.0, 6.362171], [11.372747, 0.0, 12.048894], [8.086877, 1.5195, 0.486516], [6.729382, 1.5195, 6.173239], [5.371887, 1.5195, 11.859962], [5.567085, 0.0, 1.373187], [4.20959, 0.0, 7.05991], [2.852095, 0.0, 12.746633], [11.932303, 1.5195, 1.487294], [10.574808, 1.5195, 7.174017], [9.217313, 1.5195, 12.86074], [9.687094, 0.0, 2.614732], [8.329599, 0.0, 8.301455], [6.972104, 0.0, 13.988178], [3.297608, 1.5195, 2.429981], [1.940113, 1.5195, 8.116704], [12.836618, 1.5195, 13.803427], [1.309746, 0.0, 3.155807], [12.206251, 0.0, 8.84253], [7.592457, 1.5195, 3.369727], [6.234962, 1.5195, 9.05645], [5.117476, 0.0, 4.146553], [3.759981, 0.0, 9.833276], [11.312966, 1.5195, 4.277917], [9.955471, 1.5195, 9.96464], [9.189158, 0.0, 5.091398], [7.831663, 0.0, 10.778121], [2.829021, 1.5195, 4.983509], [13.725526, 1.5195, 10.670232], [7.647793, 0.0, 1.826284], [6.290298, 0.0, 7.513007], [4.932803, 0.0, 13.19973], [1.483876, 1.5195, 1.797271], [12.380381, 1.5195, 7.483994], [11.022886, 1.5195, 13.170717], [3.184284, 0.0, 3.826205], [1.826789, 0.0, 9.512928], [9.480741, 1.5195, 3.991919], [8.123246, 1.5195, 9.678642], [10.934995, 0.0, 1.208879], [9.5775, 0.0, 6.895602], [8.220005, 0.0, 12.582325], [4.576566, 1.5195, 1.082319], [3.219071, 1.5195, 6.769042], [14.115576, 1.5195, 12.455765], [12.303668, 0.0, 4.56058], [10.946173, 0.0, 10.247303], [6.105603, 1.5195, 4.481702], [4.748108, 1.5195, 10.168425], [9.97393, 0.0, 17.635633], [8.550638, 0.0, 23.154828], [3.795215, 1.5195, 17.598617], [14.625923, 1.5195, 23.117812], [13.904074, 0.0, 18.403029], [12.480782, 0.0, 23.922224], [7.820728, 1.5195, 18.43421], [6.397436, 1.5195, 23.953405], [5.35339, 0.0, 19.339417], [16.184098, 0.0, 24.858612], [11.499538, 1.5195, 19.378943], [10.076246, 1.5195, 24.898138], [10.950058, 0.0, 14.575692], [9.526766, 0.0, 20.094887], [8.103474, 0.0, 25.614082], [4.745831, 1.5195, 14.53718], [15.576539, 1.5195, 20.056375], [14.153247, 1.5195, 25.57557], [14.610872, 0.0, 15.523131], [13.18758, 0.0, 21.042326], [11.764288, 0.0, 26.561521], [8.566948, 1.5195, 15.549297], [7.143656, 1.5195, 21.068492], [5.720364, 1.5195, 26.587687], [6.311777, 0.0, 16.391754], [4.888485, 0.0, 21.910949], [15.719193, 0.0, 27.430144], [12.462644, 1.5195, 16.329314], [11.039352, 1.5195, 21.848509], [9.61606, 1.5195, 27.367704], [15.758985, 0.0, 18.696957], [14.335693, 0.0, 24.216152], [9.679384, 1.5195, 18.733732], [8.256092, 1.5195, 24.252927], [12.768588, 0.0, 15.227377], [11.345296, 0.0, 20.746572], [9.922004, 0.0, 26.265767], [6.637497, 1.5195, 15.238792], [5.214205, 1.5195, 20.757987], [16.044913, 1.5195, 26.277182], [6.80593, 0.0, 18.154871], [5.382638, 0.0, 23.674066], [12.893781, 1.5195, 18.113887], [11.470489, 1.5195, 23.633082], [9.571621, 0.0, 15.850108], [8.148329, 0.0, 21.369303], [6.725037, 0.0, 26.888498], [3.369547, 1.5195, 15.816153], [14.200255, 1.5195, 21.335348], [12.776963, 1.5195, 26.854543]]}, "structure_after_relaxing_A": {"symbols": ["O", "O", "O", "O", "O", "O", "O", "O", "O", "O", "O", "O", "O", "O", "O", "O", "O", "O", "O", "O", "O", "O", "O", "O", "O", "O", "O", "O", "O", "O", "In", "In", "In", "Al", "Al", "Al", "Ga", "Ga", "Al", "Al", "Ga", "Ga", "Ga", "Ga", "Ga", "Ga", "Ga", "Ga", "Ga", "Ga", "O", "O", "O", "O", "O", "O", "O", "O", "O", "O", "O", "O", "O", "O", "O", "O", "O", "O", "O", "O", "O", "O", "O", "O", "O", "O", "O", "O", "O", "O", "Al", "Al", "Al", "Al", "Al", "Al", "Al", "Ga", "Ga", "Ga", "Ga", "Ga", "Ga", "Ga", "Ga", "Ga", "Ga", "Ga", "Ga", "Ga"], "cell": [[12.254, 0.0, 0.0], [0.0, 3.039, 0.0], [5.302032, 0.0, 28.014795]], "positions": [[1.846998, -0.0, 0.701378], [12.730242, 0.0, 6.362171], [11.400789, 0.0, 12.046433], [8.088782, 1.5195, 0.456793], [6.729382, 1.5195, 6.173239], [5.357628, 1.5195, 11.84216], [5.568405, -0.0, 1.426343], [4.20959, 0.0, 7.05991], [2.80697, 0.0, 12.705168], [11.945869, 1.5195, 1.484901], [10.574808, 1.5195, 7.174017], [9.250277, 1.5195, 12.861212], [9.684772, -0.0, 2.623923], [8.329599, 0.0, 8.301455], [6.936378, 0.0, 13.884558], [3.303863, 1.5195, 2.442261], [1.940113, 1.5195, 8.116704], [12.845918, 1.5195, 13.844234], [1.311189, -0.0, 3.162796], [12.206251, 0.0, 8.84253], [7.591971, 1.5195, 3.361621], [6.234962, 1.5195, 9.05645], [5.114427, -0.0, 4.17025], [3.759981, 0.0, 9.833276], [11.311191, 1.5195, 4.272706], [9.955471, 1.5195, 9.96464], [9.189158, 0.0, 5.091398], [7.838724, 0.0, 10.768618], [2.829021, 1.5195, 4.983509], [13.702783, 1.5195, 10.65902], [7.655957, 0.0, 1.800937], [6.290298, 0.0, 7.513007], [4.868614, 0.0, 13.158821], [1.496479, 1.5195, 1.820422], [12.380381, 1.5195, 7.483994], [11.062491, 1.5195, 13.171235], [3.194004, -0.0, 3.833109], [1.826789, 0.0, 9.512928], [9.470046, 1.5195, 3.995627], [8.123246, 1.5195, 9.678642], [10.943491, -0.0, 1.246722], [9.5775, 0.0, 6.895602], [8.248865, 0.0, 12.554493], [4.593606, 1.5195, 1.098135], [3.219071, 1.5195, 6.769042], [14.074164, 1.5195, 12.449076], [12.303668, 0.0, 4.56058], [10.952567, 0.0, 10.242873], [6.105603, 1.5195, 4.481702], [4.743289, 1.5195, 10.154551], [9.993499, -0.0, 17.647419], [8.550638, 0.0, 23.154828], [3.77771, 1.5195, 17.609463], [14.625923, 1.5195, 23.117812], [13.904074, 0.0, 18.403029], [12.483803, -0.0, 23.93551], [7.820728, 1.5195, 18.43421], [6.392825, 1.5195, 23.941958], [5.35339, 0.0, 19.339417], [16.195116, -0.0, 24.875699], [11.499538, 1.5195, 19.378943], [10.068425, 1.5195, 24.885699], [10.925419, 0.0, 14.539325], [9.526766, 0.0, 20.094887], [8.084329, 0.0, 25.598607], [4.750815, 1.5195, 14.689276], [15.576539, 1.5195, 20.056375], [14.170802, 1.5195, 25.558545], [14.577492, 0.0, 15.47885], [13.18758, 0.0, 21.042326], [11.725763, -0.0, 26.560517], [8.622587, 1.5195, 15.583036], [7.143656, 1.5195, 21.068492], [5.746076, 1.5195, 26.603075], [6.359535, 0.0, 16.408534], [4.888485, 0.0, 21.910949], [15.77429, -0.0, 27.475881], [12.448105, 1.5195, 16.317829], [11.039352, 1.5195, 21.848509], [9.550479, 1.5195, 27.323698], [15.758985, 0.0, 18.696957], [14.358338, 0.0, 24.218052], [9.679384, 1.5195, 18.733732], [8.239194, 1.5195, 24.248983], [12.727309, 0.0, 15.194684], [11.345296, 0.0, 20.746572], [9.889032, 0.0, 26.236231], [6.722315, 1.5195, 15.276956], [5.214205, 1.5195, 20.757987], [16.063478, 1.5195, 26.321462], [6.813418, -0.0, 18.17075], [5.382638, 0.0, 23.674066], [12.884515, 1.5195, 18.108902], [11.470489, 1.5195, 23.633082], [9.60422, 0.0, 15.859143], [8.148329, 0.0, 21.369303], [6.739625, -0.0, 26.924692], [3.30245, 1.5195, 15.853893], [14.200255, 1.5195, 21.335348], [12.757375, 1.5195, 26.771335]]}}, "run_times": ["r²SCAN relaxation of a strained layer in the DFT code, 2 runs (20 atoms): 33 to 44 s each on 16 vCPUs (AMD EPYC).", "r²SCAN bands and permittivity of a strained layer in the DFT code, 2 runs (20 atoms): 68 to 156 s each on 16 vCPUs (AMD EPYC).", "r²SCAN, HSE06, dielectric-dependent hybrid and spin–orbit levels of a strained layer in the DFT code, 2 runs (20 atoms): 65 to 87 s each on 16 vCPUs (AMD EPYC).", "r²SCAN relaxation of the superlattice (100 atoms): 100 s on 16 vCPUs (Intel Xeon)."]}